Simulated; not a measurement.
{"formula": "Cu2Ti3O8", "space_group": "C2/m", "property": "a calculation that gave no result", "of": {"calculation": "magnetocrystalline anisotropy", "settings": {"functional": "r2SCAN", "self-consistent": false}}, "method": {"name": "magnetocrystalline anisotropy, for the crystal as relaxed in r²SCAN", "program": "dft"}, "notes": ["The remaining notes are on the crystal's structure and ground state.", "r²SCAN can choose the wrong magnetic order, or give one to a crystal that really has none."], "caution": "The crystal's structure or ground state is in some doubt; see the notes after the results.", "structure": {"cell": {"a": 9.652, "b": 5.802, "c": 5.111, "beta": 99.85}, "sites": [["Cu", "4i", 0.2796, 0, 0.9474], ["Ti", "2a", 0, 0, 0], ["Ti", "4h", 0, 0.263, 0.5], ["O", "4i", 0.099, 0, 0.3549], ["O", "4i", 0.3956, 0, 0.62], ["O", "8j", 0.1223, 0.2313, 0.8633]], "relaxed_in": "r²SCAN", "starting_structure": "a calculated one from the Open Quantum Materials Database"}, "ground_state": {"method": "r²SCAN", "program": "dft", "energy_above_hull_meV_per_atom": 92, "magnetic_order": "antiferromagnetic"}, "notes_on_the_results": {"notes": ["The anisotropy is not settled, since second variation couldn't be solved, and self-consistent runs alone aren't made for an order of so low a symmetry. The finest k-mesh has 75 points, with a smearing of 0.05 eV.", "The remaining notes are on the crystal's structure and ground state.", "Without a U, the gap in r²SCAN of a compound with moments on an open d shell can be several times too narrow."]}, "run_times": {"this_calculation": ["r²SCAN single point with force-theorem magnetic anisotropy, stopped by an error (13 atoms, 75 k-points, spin-polarised): 28 s on 16 vCPUs (AMD EPYC).", "r²SCAN single point (13 atoms, 75 k-points, spin-polarised): 31 s on 4 vCPUs (AMD EPYC).", "pymatgen, Ewald sums of magnetic dipoles: 1 s on 4 vCPUs (AMD EPYC).", "Together these used 9.6 vCPU-minutes."]}}